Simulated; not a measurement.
{"formula": "C15H14O4S", "space_group": "P-1", "property": "electric field gradients and quadrupole couplings", "method": {"name": "r²SCAN+rVV10", "program": "dft", "known_error": "In our tests on 74 crystals, 83 quadrupole couplings of various elements lay typically 10% from the measured ones, and within 25% four times in five, though small ones can be far off."}, "notes": ["The gradients are for atoms at rest. Vzz is the tensor's principal value of largest size. A coupling is the size of eQVzz/h, for the isotope's tabulated quadrupole moment Q (Stone, IAEA, INDC(NDS)-0833, 2021). A site's number counts its element's sites in the structure's order.", "Our tests had no ²H. Where water or a CH₃, NH₃ or NH₄ group turns, a measured coupling is an average, and can be far smaller.", "The remaining notes are on the crystal's structure and ground state.", "In a crystal of molecules, the gap in r²SCAN+rVV10 was typically 35 to 45% narrower than by G₀W₀ in our tests."], "values": {"sites": {"C1": {"Vzz_1e21_V_per_m2": -2.24, "asymmetry": 0.15}, "C2": {"Vzz_1e21_V_per_m2": 3.01, "asymmetry": 0.1}, "C3": {"Vzz_1e21_V_per_m2": 3.28, "asymmetry": 0.22}, "C4": {"Vzz_1e21_V_per_m2": 3.07, "asymmetry": 0.23}, "C5": {"Vzz_1e21_V_per_m2": 1.99, "asymmetry": 0.13}, "C6": {"Vzz_1e21_V_per_m2": 3.42, "asymmetry": 0.07}, "C7": {"Vzz_1e21_V_per_m2": 4.68, "asymmetry": 0.16}, "C8": {"Vzz_1e21_V_per_m2": 3.19, "asymmetry": 0.14}, "C9": {"Vzz_1e21_V_per_m2": 2.34, "asymmetry": 0.25}, "C10": {"Vzz_1e21_V_per_m2": 2.73, "asymmetry": 0.19}, "C11": {"Vzz_1e21_V_per_m2": -3.39, "asymmetry": 0.07}, "C12": {"Vzz_1e21_V_per_m2": 2.21, "asymmetry": 0.53}, "C13": {"Vzz_1e21_V_per_m2": 4.67, "asymmetry": 0.19}, "C14": {"Vzz_1e21_V_per_m2": 2.3, "asymmetry": 0.17}, "C15": {"Vzz_1e21_V_per_m2": 3.25, "asymmetry": 0.12}, "H1": {"Vzz_1e21_V_per_m2": 2.9, "asymmetry": 0.07, "isotope": "2H", "quadrupole_coupling_size_MHz": 0.2, "highest_NQR_line_MHz": 0.154}, "H2": {"Vzz_1e21_V_per_m2": 2.62, "asymmetry": 0.05, "isotope": "2H", "quadrupole_coupling_size_MHz": 0.181, "highest_NQR_line_MHz": 0.138}, "H3": {"Vzz_1e21_V_per_m2": 2.66, "asymmetry": 0.08, "isotope": "2H", "quadrupole_coupling_size_MHz": 0.184, "highest_NQR_line_MHz": 0.142}, "H4": {"Vzz_1e21_V_per_m2": 2.8, "asymmetry": 0.06, "isotope": "2H", "quadrupole_coupling_size_MHz": 0.194, "highest_NQR_line_MHz": 0.148}, "H5": {"Vzz_1e21_V_per_m2": 2.89, "asymmetry": 0.05, "isotope": "2H", "quadrupole_coupling_size_MHz": 0.199, "highest_NQR_line_MHz": 0.152}, "H6": {"Vzz_1e21_V_per_m2": 2.8, "asymmetry": 0.06, "isotope": "2H", "quadrupole_coupling_size_MHz": 0.193, "highest_NQR_line_MHz": 0.148}, "H7": {"Vzz_1e21_V_per_m2": 2.69, "asymmetry": 0.09, "isotope": "2H", "quadrupole_coupling_size_MHz": 0.186, "highest_NQR_line_MHz": 0.144}, "H8": {"Vzz_1e21_V_per_m2": 2.88, "asymmetry": 0.08, "isotope": "2H", "quadrupole_coupling_size_MHz": 0.199, "highest_NQR_line_MHz": 0.153}, "H9": {"Vzz_1e21_V_per_m2": 2.91, "asymmetry": 0.06, "isotope": "2H", "quadrupole_coupling_size_MHz": 0.201, "highest_NQR_line_MHz": 0.154}, "H10": {"Vzz_1e21_V_per_m2": 2.87, "asymmetry": 0.08, "isotope": "2H", "quadrupole_coupling_size_MHz": 0.198, "highest_NQR_line_MHz": 0.153}, "H11": {"Vzz_1e21_V_per_m2": 2.49, "asymmetry": 0.06, "isotope": "2H", "quadrupole_coupling_size_MHz": 0.172, "highest_NQR_line_MHz": 0.132}, "H12": {"Vzz_1e21_V_per_m2": 2.85, "asymmetry": 0.05, "isotope": "2H", "quadrupole_coupling_size_MHz": 0.197, "highest_NQR_line_MHz": 0.15}, "H13": {"Vzz_1e21_V_per_m2": 2.69, "asymmetry": 0.08, "isotope": "2H", "quadrupole_coupling_size_MHz": 0.186, "highest_NQR_line_MHz": 0.143}, "H14": {"Vzz_1e21_V_per_m2": 2.83, "asymmetry": 0.05, "isotope": "2H", "quadrupole_coupling_size_MHz": 0.196, "highest_NQR_line_MHz": 0.149}, "O1": {"Vzz_1e21_V_per_m2": 12.3, "asymmetry": 0.15, "Vzz_axis": "towards a neighbouring S", "isotope": "17O", "quadrupole_coupling_size_MHz": 7.61, "highest_NQR_line_MHz": 2.27}, "O2": {"Vzz_1e21_V_per_m2": 17.1, "asymmetry": 0.71, "Vzz_axis": "at 31° to its shortest bond (to C)", "isotope": "17O", "quadrupole_coupling_size_MHz": 10.6, "highest_NQR_line_MHz": 2.94}, "O3": {"Vzz_1e21_V_per_m2": -18.2, "asymmetry": 0.28, "Vzz_axis": "at 90° to its shortest bond (to C)", "isotope": "17O", "quadrupole_coupling_size_MHz": 11.3, "highest_NQR_line_MHz": 3.32}, "O4": {"Vzz_1e21_V_per_m2": 12.1, "asymmetry": 0.08, "Vzz_axis": "towards a neighbouring S", "isotope": "17O", "quadrupole_coupling_size_MHz": 7.52, "highest_NQR_line_MHz": 2.25}, "S": {"Vzz_1e21_V_per_m2": -1.53, "asymmetry": 0.16, "isotope": "33S", "quadrupole_coupling_size_MHz": 2.56, "highest_NQR_line_MHz": 1.29}}}, "structure": {"cell": {"a": 6.921, "b": 9.268, "c": 10.651, "alpha": 101.25, "beta": 105.91, "gamma": 93.4}, "sites": [["C", "2i", 0.0466, 0.1767, 0.3966], ["C", "2i", 0.0478, 0.0827, 0.6952], ["C", "2i", 0.1026, 0.0367, 0.3593], ["C", "2i", 0.1552, 0.8001, 0.6201], ["C", "2i", 0.2223, 0.442, 0.3533], ["C", "2i", 0.2501, 0.0615, 0.7128], ["C", "2i", 0.2393, 0.9205, -0.0094], ["C", "2i", 0.2554, 0.4632, 0.8989], ["C", "2i", 0.2548, 0.6164, 0.9271], ["C", "2i", 0.2597, 0.3834, 0.9961], ["C", "2i", 0.2586, 0.6904, 0.0554], ["C", "2i", 0.2648, 0.4576, 0.125], ["C", "2i", 0.2639, 0.3678, 0.2251], ["C", "2i", 0.2658, 0.6108, 0.1547], ["C", "2i", 0.3041, 0.9206, 0.676], ["H", "2i", 0.0066, 0.1927, 0.7239], ["H", "2i", 0.0729, 0.4811, 0.3341], ["H", "2i", 0.0971, 0.8841, 0.9105], ["H", "2i", 0.1951, 0.6899, 0.5897], ["H", "2i", 0.2605, 0.0222, 0.3737], ["H", "2i", 0.2533, 0.4082, 0.7989], ["H", "2i", 0.2434, 0.0353, 0.0399], ["H", "2i", 0.2532, 0.6766, 0.8494], ["H", "2i", 0.258, 0.2642, 0.9747], ["H", "2i", 0.273, 0.6716, 0.2541], ["H", "2i", 0.3335, 0.539, 0.4073], ["H", "2i", 0.3672, 0.1552, 0.7548], ["H", "2i", 0.366, 0.9079, 0.9483], ["H", "2i", 0.4612, 0.9032, 0.6903], ["O", "2i", 0.1814, 0.4194, 0.5819], ["O", "2i", 0.2552, 0.8382, 0.0925], ["O", "2i", 0.2898, 0.2372, 0.2048], ["O", "2i", 0.4324, 0.2753, 0.502], ["S", "2i", 0.2362, 0.3287, 0.4725]], "relaxed_in": "r²SCAN+rVV10", "starting_structure": "a measured one from the Crystallography Open Database"}, "ground_state": {"method": "r²SCAN+rVV10", "program": "dft", "energy_above_hull_meV_per_atom": 228, "magnetic_order": "none"}, "notes_on_the_results": {"notes": ["By Löwdin's projections, O1's p orbital along the axis of Vzz holds 1.45 electrons, and the two across it 1.77 each on average; O2's p orbital along the axis of Vzz holds 1.25 electrons, and the two across it 1.73 each on average; O3's p orbital along the axis of Vzz holds 1.85 electrons, and the two across it 1.43 each on average. These counts move charge from anions to cations, so they compare only between sites with like neighbours, and to about 0.03 electron. In our tests such counts followed large changes of a gradient, but not always those of about 10%.", "The remaining notes are on the crystal's structure and ground state.", "Its volume ends 8% smaller than in the measured structure from which it began. The calculation leaves out thermal and zero-point expansion."]}, "run_times": {"this_property": ["r²SCAN+rVV10 single point with electric field gradients (68 atoms, 60 k-points): 28 s on 16 vCPUs (AMD EPYC).", "r²SCAN+rVV10 single point (68 atoms, 60 k-points): 32 s on 16 vCPUs (AMD EPYC).", "Together these used 16 vCPU-minutes."]}}